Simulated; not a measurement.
{"formula": "VBr3", "space_group": "P-1", "property": "magnetic ordering temperature, exchange couplings and magnons", "method": {"name": "r²SCAN+U+rVV10 (U = 1 eV on V) fit to collinear orders' energies, with a classical Monte Carlo", "program": "The DFT code and UppASD 6.0.2", "known_error": "On oxides and fluorides with a U it was mostly too low, and came within a quarter of the measured ordering temperature for 7 of 9 in our first test but only 1 of 11 in a second, where it gave 0.1 to 2 times the measured one, and it was far too high for a ferromagnetic iodide."}, "notes": ["These values belong to the calculated collinear order, which may well not be the real one, and another order would have others.", "The couplings are from the energies of collinear orders, with the relaxed crystal held. 16 runs were made, in cells of up to 16 atoms. The k-meshes have 40 to 80 points.", "The Curie–Weiss temperature is much rougher than an ordering temperature, and can have the wrong sign where couplings compete.", "A coupling's neighbours are the number of such pairs that an atom of its first site has, on average.", "With the same couplings, quantum spins S would have mean-field and Curie–Weiss temperatures (S + 1)/S times as large as these classical ones.", "With a U the couplings and magnons may still be too strong. Classical spins order too low, which can hide that in the temperature.", "The remaining notes are on the crystal's structure and ground state.", "In our tests on five chlorides and bromides, the gap in r²SCAN with a U was up to 1.5 eV too narrow.", "r²SCAN+U+rVV10 can choose the wrong magnetic order, or give one to a crystal that really has none.", "With a U, an order of the d orbitals can distort a crystal far more than it really does."], "caution": "Some of these results are doubtful; see the notes after them.", "values": {"curie_temperature_K": null, "mean_field_temperature_K": null, "curie_weiss_temperature_K": 65, "model_keeps_the_order": null, "magnon_bandwidth_meV": null, "mean_spins_with_what_they_induce_μB": {"V": 2.0}, "chief_couplings": [{"pair": "V–V", "distance_Å": 3.68, "neighbours": 2, "J_meV": 8.6}, {"pair": "V–V", "distance_Å": 3.77, "neighbours": 1, "J_meV": -2.5}, {"pair": "V–V", "distance_Å": 6.4, "neighbours": 4, "J_meV": 0.6}, {"pair": "V–V", "distance_Å": 6.49, "neighbours": 2, "J_meV": -0.19}]}, "measured": ["Measured on VBr3 (BiI3 type, R-3): Curie-Weiss temperature -20 K (90 to 293 K).", "Measured on VBr3 (R-3): Curie-Weiss temperature -20 K."], "structure": {"cell": {"a": 6.395, "b": 6.395, "c": 7.148, "alpha": 90.1, "beta": 116.46, "gamma": 118.97}, "sites": [["V", "2i", 0.1714, 0.3291, 0.0008], ["Br", "2i", 0.0097, 0.4313, 0.2367], ["Br", "2i", 0.3057, 0.08, 0.2385], ["Br", "2i", 0.3384, 0.2735, 0.7612]], "relaxed_in": "r²SCAN+U+rVV10 (U = 1 eV on V)", "starting_structure": "a calculated one from the Materials Cloud three-dimensional crystals database, as copied in the data set Massive Atomic Diversity"}, "ground_state": {"method": "r²SCAN+U+rVV10", "program": "dft", "energy_above_hull_meV_per_atom": 0, "magnetic_order": "ferromagnetic", "kind_of_order_is_decided_in_this_method": false}, "notes_on_the_results": {"notes": ["They are fitted to E = −Σ J e·e over pairs of unit vectors, so a positive J favours parallel spins. There are 7 couplings, out to 6.5 Å, which take in those of longer bonds. Of the couplings, 1 is too small to tell from none, and taken as none. The fit misses the energies by 0.08 meV per spin, where those energies span 20 meV per spin.", "All of one atom's couplings add up to: V +16.8 meV.", "Cooled in UppASD, the model ends in a spiral or canted state, 0.12 meV per spin below this order. That gain is 1.5% of the cooled state's energy. In that state the V–V pairs at 3.77 Å that are parallel in this order have a mean cosine of −0.28, and the V–V pairs at 6.40 Å that are parallel in this order have a mean cosine of −0.14. The gain is under twice what the fit misses its own energies by, so it doesn't show which state is really lower.", "In a classical Monte Carlo (UppASD) the cooled state orders at 5.6 K, against 66 K in mean field. Since that state isn't the collinear order that was calculated, neither of its temperatures is given as a value. In one direction its order has next to no stiffness, since its layers or chains are hardly coupled or since couplings cancel, and a lone layer or chain of such spins never quite orders. So the Monte Carlo's figure is only an estimate: the temperature at which the order spreads across the finite sample that was simulated, or across one of its layers. Whether and where the real crystal orders would depend on its anisotropy and on quantum fluctuations, which are left out.", "The remaining notes are on the crystal's structure and ground state.", "The crystal's relaxation began in space group R-3 with 8 atoms in the primitive cell, and didn't keep that symmetry.", "Only estimates put some other structures of this formula higher, so one may still be lower. They rest partly on a stored DFT result in the DFT code's r²SCAN+U, shifted by a fit to the scale of the DFT code's r²SCAN+U+rVV10, and partly on structures that a learned potential relaxed, and DFT didn't.", "The magnetic order is undecided, since the lowest states are too close to rank with confidence.", "The gap depends on the order: in r²SCAN+U+rVV10 and on the same k-points, another state, with opposed spins and no net moment, has a gap that is 0.31 eV wider."]}, "run_times": {"this_property": ["r²SCAN+U+rVV10 single point, 16 runs (spin-polarised): from 8 s (8 atoms, 80 k-points) to 20 s (16 atoms, 48 k-points) on 16 vCPUs (AMD EPYC), summing to 3.8 min.", "UppASD, classical Heisenberg Monte Carlo temperature scan with the model's ground state (2 spins and 9 couplings per cell, supercells of some thousands of spins): 64 s on 16 vCPUs (AMD EPYC).", "Together these used 78 vCPU-minutes."]}}